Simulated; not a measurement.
{"material": "Bi(0001) on Al₂O₃(100) (β-gallia structure)", "family": "metal films on oxides and halides", "design": {"metal": "Bi(0001)", "substrate": "theta-Al2O3(100)"}, "interface": "Bi(0001) on Al₂O₃(100) (β-gallia structure)", "metal_structure": "α-arsenic", "model": "A clean film on a clean face, at 0 K. It is strained to a common cell with at least six of its atoms to a layer, and never to a smaller one or a multiple of that, even where the two lattices match, so it usually meets the face at many different sites. The work of adhesion is the work to part them, or twice the metal's surface energy if that is less. The contact angle follows from it by the Young–Dupré equation.", "method": "r²SCAN+rVV10 with PAW, in the DFT code. The learned potential PET-MAD searched for the face's reconstruction and the film's placing, and DFT relaxed the lowest that it found, with the ceramic's lower half held and the film's outer layers rigid. There is no dipole correction. The metal's surface energy is for the film's own strain, by r²SCAN+rVV10, with its own PAW datasets and a smooth cutoff centred on 330 eV. The crystal was strained in the plane as the film is, and its planes' spacing was relaxed. A slab of eight such planes, with one cell in the plane and so no room to reconstruct, was relaxed along its normal, and counted from that crystal. Left free, its planes had moved sideways by under 0.5 Å. With no strain that method gives 0.31 J/m², against 0.31 at 450 eV in the DFT code. Each material's crystal and the ceramic's surface energy were calculated once beforehand, and aren't among this design's timed runs. The crystals are from the DFT code, and a surface energy whose method isn't given above is from the DFT code.", "check_against_measurements": {"summary": "The work of adhesion was compared with published wetting, mostly read at second hand (Harding 1970, Ogino 1973, Li 1992, Gladkikh 2015, and others). Nearly all is of liquid drops, whose works were divided by 0.78, the median ratio of the liquids' measured tensions to the calculated surface energies. On 46 pairs, changes were 0.73 J/m² off, against 0.84 for predicting none, but changes of substrate alone were no better than predicting none, and Fe, Co and Ni on silica came out about 1 J/m² too low. So the least change is supported only for a change of metal. A single contact angle, fitted to all pairs, does better, at 0.60. Pairs that reacted in the laboratory were left out, though some are allowed here, such as Ti on MgO. The angle was not scored, and the height and the barrier are unchecked. Three pairs that were found later, on Y₂O₃ and BaTiO₃, were missed by 0.4 to 0.6 J/m², and leave those figures nearly as they are. Only 16 of the listed crystals were compared, so the rest are unchecked, as are films of Sb, Bi and compounds.", "properties": {"work of adhesion": {"bar": "missed, with an error in a change of 0.73 J/m² where at most 0.45 was allowed, and 73% of signs right where 80% were needed", "least_change_taken_as_resolved": "0.8 J/m²"}}, "failed": {"a work of adhesion's change between two substrates": "an error in a change of 0.68 J/m², against a bar of 0.45 and 0.60 for predicting no change"}}, "warnings": ["There is no spin–orbit coupling, which weakens the bonds of metallic bismuth, and lowers the conduction edge of a compound of lead or bismuth."], "caution": "Some of these results are doubtful; see the notes after them.", "work_of_adhesion_J_per_m2": 0.29, "work_to_part_J_per_m2": 0.29, "work_to_part_before_sides_relax_J_per_m2": 0.3, "work_to_part_by_PET_MAD_J_per_m2": 0.11, "given_back_as_sides_relax_J_per_m2": {"film": 0.0, "ceramic": 0.0}, "contact_angle_degrees": 80, "metal_surface_energy_J_per_m2": 0.25, "ceramic_surface_energy_mean_of_both_faces_J_per_m2": 1.01, "first_layer_above_highest_ceramic_atom_angstrom": 3.21, "first_layer_to_nearest_ceramic_atom": {"Bi–O": {"least_angstrom": 3.33, "mean_angstrom": 3.46, "film_atoms": 9, "film_atoms_near_the_least": 9, "near_means_within_angstrom": 0.35}, "Bi–Al": {"least_angstrom": 3.46, "mean_angstrom": 3.85, "film_atoms": 9, "film_atoms_near_the_least": 4, "near_means_within_angstrom": 0.35}}, "in_the_top_angstrom_of_a_cell_of_the_bare_face": "2 O and 2 Al", "area_angstrom2": 146.7, "film_principal_strains": [-0.0307, -0.0499], "angle_as_laid_between_film_shortest_in_plane_bond_and_face_shortest_repeat_degrees": 25.8, "k_mesh": [2, 2, 1], "electron_barrier_with_HSE06_edges_eV": 2.46, "ceramic_HSE06_gap_on_its_mesh_eV": 6.63, "barrier_range_over_the_middle_atoms_eV": 0.24, "barrier_definition": "The bulk's HSE06 conduction edge, lined up on the electrostatic potential at the slab's middle atoms, less the slab's r²SCAN+rVV10 Fermi level. The range is the span of those atoms' line-ups. That span is between single sites of a thin, relaxed slab, and isn't the mean's error. In 173 test designs the innermost atoms alone moved the mean by at most about 0.25 eV.", "crystals": ["Al₂O₃ is indexed in C2/m, with a = 11.780 Å, b = 2.905 Å, c = 5.611 Å, β = 104.1°, as DFT relaxed it. It started from the Crystallography Open Database's entry 1200005, which PET-MAD relaxed first.", "Bi is indexed in R-3m, with a = 4.521 Å, c = 12.034 Å, as DFT relaxed it. It started from the Crystallography Open Database's entry 9009658, which PET-MAD relaxed first."], "structure_relaxed_by_PET_MAD": {"cell_angstrom": [[2.905, 11.223, 0.0], [-11.619, 5.611, 0.0], [0.0, 0.0, 34.422]], "elements": ["O", "O", "O", "O", "O", "O", "O", "O", "O", "O", "O", "O", "O", "O", "O", "O", "O", "O", "Al", "Al", "Al", "Al", "Al", "Al", "Al", "Al", "Al", "Al", "Al", "Al", "Al", "Al", "Al", "Al", "Al", "Al", "O", "O", "O", "O", "O", "O", "O", "O", "O", "O", "O", "O", "O", "O", "O", "O", "O", "O", "Al", "Al", "Al", "Al", "Al", "Al", "Al", "Al", "Al", "Al", "Al", "Al", "Al", "Al", "Al", "Al", "Al", "Al", "O", "O", "O", "O", "O", "O", "O", "O", "O", "O", "O", "O", "O", "O", "O", "O", "O", "O", "O", "O", "O", "O", "O", "O", "O", "O", "O", "O", "O", "O", "O", "O", "O", "O", "O", "O", "Al", "Al", "Al", "Al", "Al", "Al", "Al", "Al", "Al", "Al", "Al", "Al", "Al", "Al", "Al", "Al", "Al", "Al", "O", "O", "O", "O", "O", "O", "O", "O", "O", "O", "O", "O", "O", "O", "O", "O", "O", "O", "Al", "Al", "Al", "Al", "Al", "Al", "Al", "Al", "Al", "Al", "Al", "Al", "Al", "Al", "Al", "Al", "Al", "Al", "O", "O", "O", "O", "O", "O", "O", "O", "O", "O", "O", "O", "O", "O", "O", "O", "O", "O", "Bi", "Bi", "Bi", "Bi", "Bi", "Bi", "Bi", "Bi", "Bi", "Bi", "Bi", "Bi", "Bi", "Bi", "Bi", "Bi", "Bi", "Bi", "Bi", "Bi", "Bi", "Bi", "Bi", "Bi", "Bi", "Bi", "Bi", "Bi", "Bi", "Bi", "Bi", "Bi", "Bi", "Bi", "Bi", "Bi", "Bi", "Bi", "Bi", "Bi", "Bi", "Bi", "Bi", "Bi", "Bi", "Bi", "Bi", "Bi", "Bi", "Bi", "Bi", "Bi", "Bi", "Bi"], "positions_angstrom": [[-8.714, 8.298, 5.5], [-8.714, 13.909, 5.5], [-5.81, 8.298, 5.5], [-5.81, 13.909, 5.5], [-2.905, 8.298, 5.5], [-2.905, 13.909, 5.5], [0.0, 2.686, 5.5], [0.0, 8.298, 5.5], [-2.905, 2.686, 5.5], [-8.714, 5.85, 5.529], [-8.714, 11.461, 5.529], [-5.81, 5.85, 5.529], [-5.81, 11.461, 5.529], [-2.905, 5.85, 5.529], [-2.905, 11.461, 5.529], [0.0, 0.238, 5.529], [0.0, 5.85, 5.529], [0.0, 11.461, 5.529], [-7.262, 7.078, 5.748], [-7.262, 12.69, 5.748], [-4.357, 7.078, 5.748], [-4.357, 12.69, 5.748], [-1.452, 7.078, 5.748], [-1.452, 12.69, 5.748], [-10.167, 7.078, 5.748], [1.452, 7.078, 5.748], [-1.452, 1.467, 5.748], [-8.715, 9.872, 6.349], [-8.715, 15.484, 6.349], [-5.81, 9.872, 6.349], [-8.715, 4.261, 6.349], [-2.905, 9.872, 6.349], [-5.81, 4.261, 6.349], [-0.0, 4.261, 6.349], [-0.0, 9.872, 6.349], [-2.905, 4.261, 6.349], [-7.262, 9.852, 7.364], [-7.262, 15.463, 7.364], [-4.357, 9.852, 7.364], [-7.262, 4.24, 7.364], [-1.453, 9.852, 7.364], [-4.357, 4.24, 7.364], [-10.167, 9.852, 7.364], [1.452, 9.852, 7.364], [-1.453, 4.24, 7.364], [-7.262, 7.108, 7.562], [-7.262, 12.719, 7.562], [-4.357, 7.108, 7.562], [-4.357, 12.719, 7.562], [-1.453, 7.108, 7.562], [-1.453, 12.719, 7.562], [-10.167, 7.108, 7.562], [1.452, 7.108, 7.562], [-1.453, 1.496, 7.562], [-8.715, 7.07, 8.522], [-8.715, 12.681, 8.522], [-5.81, 7.07, 8.522], [-5.81, 12.681, 8.522], [-2.905, 7.07, 8.522], [-2.905, 12.681, 8.522], [-0.0, 1.459, 8.522], [-0.0, 7.07, 8.522], [-2.905, 1.459, 8.522], [-7.262, 9.95, 9.262], [-7.262, 15.561, 9.262], [-4.357, 9.95, 9.262], [-7.262, 4.338, 9.262], [-1.452, 9.95, 9.262], [-4.357, 4.338, 9.262], [-10.167, 9.95, 9.262], [1.452, 9.95, 9.262], [-1.452, 4.338, 9.262], [-8.714, 11.127, 9.298], [-8.714, 16.738, 9.298], [-5.81, 11.127, 9.298], [-8.714, 5.516, 9.298], [-2.905, 11.127, 9.298], [-5.81, 5.516, 9.298], [0.0, 5.516, 9.298], [0.0, 11.127, 9.298], [-2.905, 5.516, 9.298], [-8.714, 8.594, 9.436], [-8.714, 14.205, 9.436], [-5.81, 8.594, 9.436], [-5.81, 14.205, 9.436], [-2.905, 8.594, 9.436], [-5.81, 2.982, 9.436], [0.0, 2.982, 9.436], [0.0, 8.594, 9.436], [-2.905, 2.982, 9.436], [-7.263, 9.78, 11.2], [-7.262, 15.391, 11.201], [-4.358, 9.778, 11.198], [-7.262, 4.168, 11.199], [-1.451, 9.778, 11.197], [-4.357, 4.167, 11.198], [-10.165, 9.779, 11.2], [1.455, 9.779, 11.2], [-1.451, 4.166, 11.198], [-7.262, 7.27, 11.318], [-7.262, 12.88, 11.32], [-4.358, 7.271, 11.318], [-4.358, 12.881, 11.317], [-1.451, 7.27, 11.316], [-1.452, 12.882, 11.316], [-10.166, 7.269, 11.32], [1.455, 7.269, 11.319], [-1.45, 1.658, 11.319], [-8.714, 8.44, 11.38], [-8.713, 14.051, 11.379], [-5.811, 8.441, 11.379], [-5.81, 14.051, 11.379], [-2.904, 8.44, 11.377], [-5.81, 2.828, 11.378], [0.001, 2.829, 11.379], [0.001, 8.44, 11.378], [-2.903, 2.828, 11.378], [-7.26, 5.708, 12.084], [-7.26, 11.319, 12.09], [-4.355, 5.708, 12.083], [-4.357, 11.319, 12.084], [-1.448, 5.707, 12.082], [-1.45, 11.319, 12.08], [-10.165, 5.708, 12.089], [1.458, 5.708, 12.088], [1.458, 11.319, 12.086], [-8.712, 5.671, 13.064], [-8.712, 11.281, 13.07], [-5.808, 5.67, 13.062], [-5.807, 11.283, 13.066], [-2.901, 5.67, 13.058], [-2.903, 11.282, 13.057], [0.002, 0.06, 13.071], [0.003, 5.671, 13.062], [0.002, 11.281, 13.058], [-8.714, 8.533, 13.29], [-8.713, 14.143, 13.288], [-5.812, 8.533, 13.286], [-5.808, 14.142, 13.288], [-2.903, 8.532, 13.282], [-5.81, 2.921, 13.285], [0.001, 2.921, 13.288], [0.0, 8.532, 13.285], [-2.904, 2.92, 13.284], [-7.261, 8.513, 14.295], [-7.261, 14.123, 14.292], [-4.356, 8.512, 14.284], [-4.356, 14.122, 14.291], [-1.452, 8.512, 14.287], [-4.356, 2.902, 14.287], [-10.167, 8.514, 14.294], [1.453, 8.512, 14.289], [-1.453, 2.9, 14.29], [-8.712, 5.696, 14.877], [-8.712, 11.308, 14.888], [-5.808, 5.696, 14.877], [-5.808, 11.308, 14.882], [-2.902, 5.697, 14.87], [-2.903, 11.307, 14.87], [0.002, 0.085, 14.891], [0.003, 5.698, 14.876], [0.002, 11.307, 14.87], [-7.261, 6.924, 15.128], [-7.259, 12.537, 15.125], [-4.354, 6.924, 15.114], [-4.354, 12.536, 15.128], [-1.453, 6.925, 15.122], [-1.453, 12.535, 15.116], [-10.164, 6.925, 15.127], [1.45, 6.926, 15.123], [-1.457, 1.314, 15.125], [-7.259, 10.087, 15.157], [-7.256, 15.699, 15.151], [-4.352, 10.087, 15.141], [-7.259, 4.477, 15.148], [-1.451, 10.088, 15.147], [-4.353, 4.476, 15.147], [-10.167, 10.088, 15.156], [1.45, 10.088, 15.147], [-1.451, 4.477, 15.145], [-5.632, 19.167, 18.608], [-5.308, 14.756, 18.626], [-2.104, 21.65, 18.672], [-9.501, 21.008, 18.632], [-9.17, 16.659, 18.629], [-5.949, 23.478, 18.646], [-13.411, 22.876, 18.687], [-13.064, 18.536, 18.64], [-9.838, 25.373, 18.596], [-7.024, 21.218, 20.341], [-6.678, 16.875, 20.299], [-3.482, 23.738, 20.357], [-10.887, 23.106, 20.318], [-10.567, 18.732, 20.324], [-7.349, 25.595, 20.288], [-3.174, 19.37, 20.346], [-14.466, 20.59, 20.356], [-11.201, 27.457, 20.319], [-4.431, 21.479, 23.298], [-4.108, 17.115, 23.298], [-3.786, 12.751, 23.298], [-8.304, 23.35, 23.298], [-7.982, 18.986, 23.298], [-7.659, 14.621, 23.298], [-12.177, 25.22, 23.298], [-11.855, 20.856, 23.298], [-11.532, 16.492, 23.298], [-5.507, 19.193, 24.911], [-5.184, 14.829, 24.911], [-1.957, 21.687, 24.911], [-9.38, 21.064, 24.911], [-9.058, 16.699, 24.911], [-5.83, 23.558, 24.911], [-13.253, 22.934, 24.911], [-12.93, 18.57, 24.911], [-9.703, 25.428, 24.911], [-6.906, 21.272, 27.309], [-6.583, 16.907, 27.309], [-3.355, 23.766, 27.309], [-10.779, 23.142, 27.309], [-10.456, 18.778, 27.309], [-7.228, 25.636, 27.309], [-3.033, 19.401, 27.309], [-14.329, 20.648, 27.309], [-11.102, 27.506, 27.309], [-4.431, 21.479, 28.922], [-4.108, 17.115, 28.922], [-3.786, 12.751, 28.922], [-8.304, 23.35, 28.922], [-7.982, 18.986, 28.922], [-7.659, 14.621, 28.922], [-12.177, 25.22, 28.922], [-11.855, 20.856, 28.922], [-11.532, 16.492, 28.922]]}, "structure_relaxed_by_DFT": {"cell_angstrom": [[2.905, 11.223, 0.0], [-11.619, 5.611, 0.0], [0.0, 0.0, 34.422]], "elements": ["O", "O", "O", "O", "O", "O", "O", "O", "O", "O", "O", "O", "O", "O", "O", "O", "O", "O", "Al", "Al", "Al", "Al", "Al", "Al", "Al", "Al", "Al", "Al", "Al", "Al", "Al", "Al", "Al", "Al", "Al", "Al", "O", "O", "O", "O", "O", "O", "O", "O", "O", "O", "O", "O", "O", "O", "O", "O", "O", "O", "Al", "Al", "Al", "Al", "Al", "Al", "Al", "Al", "Al", "Al", "Al", "Al", "Al", "Al", "Al", "Al", "Al", "Al", "O", "O", "O", "O", "O", "O", "O", "O", "O", "O", "O", "O", "O", "O", "O", "O", "O", "O", "O", "O", "O", "O", "O", "O", "O", "O", "O", "O", "O", "O", "O", "O", "O", "O", "O", "O", "Al", "Al", "Al", "Al", "Al", "Al", "Al", "Al", "Al", "Al", "Al", "Al", "Al", "Al", "Al", "Al", "Al", "Al", "O", "O", "O", "O", "O", "O", "O", "O", "O", "O", "O", "O", "O", "O", "O", "O", "O", "O", "Al", "Al", "Al", "Al", "Al", "Al", "Al", "Al", "Al", "Al", "Al", "Al", "Al", "Al", "Al", "Al", "Al", "Al", "O", "O", "O", "O", "O", "O", "O", "O", "O", "O", "O", "O", "O", "O", "O", "O", "O", "O", "Bi", "Bi", "Bi", "Bi", "Bi", "Bi", "Bi", "Bi", "Bi", "Bi", "Bi", "Bi", "Bi", "Bi", "Bi", "Bi", "Bi", "Bi", "Bi", "Bi", "Bi", "Bi", "Bi", "Bi", "Bi", "Bi", "Bi", "Bi", "Bi", "Bi", "Bi", "Bi", "Bi", "Bi", "Bi", "Bi", "Bi", "Bi", "Bi", "Bi", "Bi", "Bi", "Bi", "Bi", "Bi", "Bi", "Bi", "Bi", "Bi", "Bi", "Bi", "Bi", "Bi", "Bi"], "positions_angstrom": [[-8.714, 8.298, 5.5], [-8.714, 13.909, 5.5], [-5.81, 8.298, 5.5], [-5.81, 13.909, 5.5], [-2.905, 8.298, 5.5], [-2.905, 13.909, 5.5], [0.0, 2.686, 5.5], [0.0, 8.298, 5.5], [-2.905, 2.686, 5.5], [-8.714, 5.85, 5.529], [-8.714, 11.461, 5.529], [-5.81, 5.85, 5.529], [-5.81, 11.461, 5.529], [-2.905, 5.85, 5.529], [-2.905, 11.461, 5.529], [0.0, 0.238, 5.529], [0.0, 5.85, 5.529], [0.0, 11.461, 5.529], [-7.262, 7.078, 5.748], [-7.262, 12.69, 5.748], [-4.357, 7.078, 5.748], [-4.357, 12.69, 5.748], [-1.452, 7.078, 5.748], [-1.452, 12.69, 5.748], [-10.167, 7.078, 5.748], [1.452, 7.078, 5.748], [-1.452, 1.467, 5.748], [-8.715, 9.872, 6.349], [-8.715, 15.484, 6.349], [-5.81, 9.872, 6.349], [-8.715, 4.261, 6.349], [-2.905, 9.872, 6.349], [-5.81, 4.261, 6.349], [-0.0, 4.261, 6.349], [-0.0, 9.872, 6.349], [-2.905, 4.261, 6.349], [-7.262, 9.852, 7.364], [-7.262, 15.463, 7.364], [-4.357, 9.852, 7.364], [-7.262, 4.24, 7.364], [-1.453, 9.852, 7.364], [-4.357, 4.24, 7.364], [-10.167, 9.852, 7.364], [1.452, 9.852, 7.364], [-1.453, 4.24, 7.364], [-7.262, 7.108, 7.562], [-7.262, 12.719, 7.562], [-4.357, 7.108, 7.562], [-4.357, 12.719, 7.562], [-1.453, 7.108, 7.562], [-1.453, 12.719, 7.562], [-10.167, 7.108, 7.562], [1.452, 7.108, 7.562], [-1.453, 1.496, 7.562], [-8.715, 7.07, 8.522], [-8.715, 12.681, 8.522], [-5.81, 7.07, 8.522], [-5.81, 12.681, 8.522], [-2.905, 7.07, 8.522], [-2.905, 12.681, 8.522], [-0.0, 1.459, 8.522], [-0.0, 7.07, 8.522], [-2.905, 1.459, 8.522], [-7.262, 9.95, 9.262], [-7.262, 15.561, 9.262], [-4.357, 9.95, 9.262], [-7.262, 4.338, 9.262], [-1.452, 9.95, 9.262], [-4.357, 4.338, 9.262], [-10.167, 9.95, 9.262], [1.452, 9.95, 9.262], [-1.452, 4.338, 9.262], [-8.714, 11.127, 9.298], [-8.714, 16.738, 9.298], [-5.81, 11.127, 9.298], [-8.714, 5.516, 9.298], [-2.905, 11.127, 9.298], [-5.81, 5.516, 9.298], [0.0, 5.516, 9.298], [0.0, 11.127, 9.298], [-2.905, 5.516, 9.298], [-8.714, 8.594, 9.436], [-8.714, 14.205, 9.436], [-5.81, 8.594, 9.436], [-5.81, 14.205, 9.436], [-2.905, 8.594, 9.436], [-5.81, 2.982, 9.436], [0.0, 2.982, 9.436], [0.0, 8.594, 9.436], [-2.905, 2.982, 9.436], [-7.264, 9.779, 11.193], [-7.263, 15.389, 11.194], [-4.359, 9.776, 11.19], [-7.263, 4.166, 11.191], [-1.452, 9.775, 11.187], [-4.358, 4.165, 11.189], [-10.165, 9.776, 11.193], [1.456, 9.776, 11.192], [-1.45, 4.163, 11.189], [-7.264, 7.265, 11.306], [-7.262, 12.875, 11.311], [-4.359, 7.266, 11.304], [-4.36, 12.877, 11.304], [-1.451, 7.263, 11.299], [-1.453, 12.878, 11.3], [-10.166, 7.263, 11.311], [1.455, 7.263, 11.309], [-1.449, 1.651, 11.307], [-8.715, 8.435, 11.386], [-8.713, 14.046, 11.385], [-5.812, 8.436, 11.381], [-5.811, 14.047, 11.384], [-2.903, 8.434, 11.378], [-5.811, 2.824, 11.38], [0.002, 2.822, 11.384], [0.001, 8.433, 11.381], [-2.903, 2.822, 11.378], [-7.262, 5.706, 12.087], [-7.264, 11.317, 12.095], [-4.36, 5.706, 12.082], [-4.361, 11.318, 12.082], [-1.45, 5.705, 12.079], [-1.452, 11.318, 12.075], [-10.17, 5.705, 12.095], [1.457, 5.705, 12.091], [1.459, 11.316, 12.09], [-8.713, 5.67, 13.058], [-8.714, 11.28, 13.067], [-5.81, 5.67, 13.055], [-5.808, 11.283, 13.058], [-2.904, 5.671, 13.043], [-2.904, 11.282, 13.041], [0.001, 0.058, 13.07], [-0.001, 5.669, 13.051], [-0.001, 11.279, 13.044], [-8.714, 8.528, 13.273], [-8.713, 14.14, 13.27], [-5.815, 8.529, 13.263], [-5.808, 14.141, 13.268], [-2.899, 8.528, 13.256], [-5.813, 2.919, 13.261], [0.004, 2.916, 13.268], [-0.003, 8.527, 13.262], [-2.904, 2.917, 13.256], [-7.261, 8.512, 14.283], [-7.26, 14.123, 14.281], [-4.355, 8.509, 14.258], [-4.356, 14.121, 14.278], [-1.452, 8.51, 14.273], [-4.357, 2.902, 14.262], [-10.166, 8.511, 14.285], [1.449, 8.509, 14.272], [-1.455, 2.896, 14.268], [-8.715, 5.696, 14.875], [-8.714, 11.307, 14.895], [-5.807, 5.694, 14.879], [-5.807, 11.306, 14.882], [-2.906, 5.695, 14.859], [-2.904, 11.306, 14.856], [-0.003, 0.083, 14.902], [-0.001, 5.694, 14.868], [-0.0, 11.306, 14.859], [-7.258, 6.922, 15.098], [-7.255, 12.536, 15.095], [-4.351, 6.925, 15.072], [-4.349, 12.534, 15.098], [-1.456, 6.921, 15.091], [-1.454, 12.532, 15.063], [-10.164, 6.924, 15.103], [1.442, 6.925, 15.089], [-1.464, 1.314, 15.091], [-7.258, 10.084, 15.13], [-7.256, 15.695, 15.127], [-4.346, 10.083, 15.093], [-7.257, 4.475, 15.119], [-1.455, 10.088, 15.114], [-4.353, 4.472, 15.11], [-10.171, 10.086, 15.128], [1.439, 10.083, 15.111], [-1.46, 4.476, 15.098], [-5.613, 19.176, 18.307], [-5.271, 14.741, 18.314], [-2.078, 21.667, 18.376], [-9.441, 21.001, 18.361], [-9.132, 16.667, 18.333], [-5.904, 23.454, 18.356], [-13.388, 22.859, 18.375], [-13.014, 18.548, 18.364], [-9.816, 25.368, 18.269], [-6.978, 21.212, 20.08], [-6.632, 16.865, 19.994], [-3.451, 23.746, 20.078], [-10.857, 23.109, 20.008], [-10.52, 18.729, 20.05], [-7.327, 25.582, 19.962], [-3.145, 19.366, 20.029], [-14.446, 20.59, 20.07], [-11.165, 27.452, 20.01], [-4.46, 21.474, 22.731], [-4.137, 17.11, 22.731], [-3.815, 12.745, 22.731], [-8.333, 23.344, 22.731], [-8.01, 18.98, 22.731], [-7.688, 14.616, 22.731], [-12.206, 25.215, 22.731], [-11.884, 20.85, 22.731], [-11.561, 16.486, 22.731], [-5.536, 19.188, 24.344], [-5.213, 14.824, 24.344], [-1.986, 21.682, 24.344], [-9.409, 21.058, 24.344], [-9.086, 16.694, 24.344], [-5.859, 23.552, 24.344], [-13.282, 22.929, 24.344], [-12.959, 18.564, 24.344], [-9.732, 25.423, 24.344], [-6.935, 21.266, 26.742], [-6.612, 16.902, 26.742], [-3.384, 23.76, 26.742], [-10.808, 23.137, 26.742], [-10.485, 18.772, 26.742], [-7.257, 25.631, 26.742], [-3.062, 19.396, 26.742], [-14.358, 20.643, 26.742], [-11.13, 27.501, 26.742], [-4.46, 21.474, 28.355], [-4.137, 17.11, 28.355], [-3.815, 12.745, 28.355], [-8.333, 23.344, 28.355], [-8.01, 18.98, 28.355], [-7.688, 14.616, 28.355], [-12.206, 25.215, 28.355], [-11.884, 20.85, 28.355], [-11.561, 16.486, 28.355]]}, "notes_on_the_results": {"warnings": ["To fit the cell, the film's area is reduced by over 5%. The metal's surface energy is that strained film's. The comparison with measurements used unstrained ones, so it doesn't test this one.", "The work to part, the contact angle and any cap on the work of adhesion are the strained film's too. A thick film or a drop would shed the strain, and its values would need a less strained cell."]}, "run_times": ["search of a film's placings with PET-MAD (234 atoms): 109 s on 16 vCPUs (AMD EPYC).", "r²SCAN+rVV10 relaxation of a slab, 5 runs (54 to 234 atoms): 45 to 733 s each on 16 vCPUs (AMD EPYC).", "r²SCAN+rVV10 relaxation of a joined cell (234 atoms): 280 s on 32 vCPUs (AMD EPYC).", "r²SCAN+rVV10 relaxation of a bare slab, 2 runs (180 atoms): 176 to 219 s each on 16 vCPUs (AMD EPYC, Intel Xeon).", "r²SCAN+rVV10 relaxation of a bare film in the DFT code, 2 runs (54 atoms): 90 to 287 s each on 16 vCPUs (AMD EPYC, Intel Xeon).", "r²SCAN+rVV10 single point of a crystal (10 atoms): 7 s on 16 vCPUs (AMD EPYC).", "HSE06 single point of a crystal (10 atoms): 13 s on 16 vCPUs (AMD EPYC).", "r²SCAN+rVV10 single point of a joined cell (234 atoms): 73 s on 32 vCPUs (AMD EPYC).", "r²SCAN+rVV10 relaxation of a metal's crystal and slab, 4 runs (2 to 8 atoms): 14 to 54 s each on 16 vCPUs (AMD EPYC, Intel Xeon)."]}